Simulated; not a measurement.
{"formula": "CaMg10Ag2", "space_group": "Fmmm", "property": "optical response and colour of a metal", "method": {"name": "r²SCAN", "program": "dft", "known_error": "In our tests on 21 metals, its reflectance near 633 nm missed the measured one by 4 percentage points in the median, but by 19 to 28 in copper, TiN and AuAl₂, and in an earlier test by 38 in VN."}, "notes": ["The spectrum is that of independent particles, without local fields or spin–orbit coupling. The free electrons' damping isn't calculated, but taken as 0.1 eV. The transitions between bands are smeared by 0.1 eV, and their lifetimes, which would smooth peaks and dips, are left out.", "A reflectance is a flat surface's at normal incidence, and the colour is that of its mirror reflection in daylight. They and ε are means over polarisations. The film is free-standing and has that mean ε, and the sunlight is AM1.5G. The sphere is far smaller than the wavelength, and a value for a range is a mean over photon energy.", "The lowest plasmon is taken as the first energy at which ε₁ rises through zero with an ε₂ under 2, or under 5 if that zero is sharp. The strongest peak of energy loss can lie far higher. Over 8 eV ε₁ often grazes zero, so the plasmon can be many eV wide, and another zero could have counted. Its energy hasn't been tested against measurement."], "values": {"unscreened_plasma_energy_of_free_electrons_eV": 5.4, "least_unscreened_plasma_energy_over_polarisations_eV": 5.28, "polarisation_of_plasmon_and_onset": "none, as they are those of the mean ε", "lowest_plasmon_eV": 10.15, "interband_onset_eV": null, "reflectance_percent": {"450 nm": 79, "550 nm": 80, "633 nm": 79, "650 nm": 79}, "permittivity_at_633_nm": {"ε1": -21, "ε2": 15}, "interband_ε2": {"0.5 eV": 138, "0.75 eV": 65, "1 eV": 34, "1.25 eV": 26, "1.5 eV": 20, "2 eV": 14, "3 eV": 4.7, "5 eV": 1.5}, "plasmonic_quality_−ε1/ε2_at_633_nm": 1.4, "colour_CIELAB": {"L*": 92, "a*": 0, "b*": 0, "C*": 1}, "sunlight_absorbed_by_an_opaque_piece_percent": 18, "daylight_through_a_10_nm_film_percent": 26, "width_of_hyperbolic_range_eV": 0.0, "absorption_of_a_small_sphere_in_water_um2_per_um3": {"400 to 700 nm": 12, "700 to 1350 nm": 2.6}, "mean_interband_ε2_from_800_to_2500_nm": 49}, "structure": {"cell": {"a": 5.785, "b": 14.231, "c": 14.293}, "sites": [["Ca", "4a", 0, 0, 0], ["Mg", "8d", 0.25, 0, 0.25], ["Mg", "16m", 0, 0.1118, 0.3961], ["Mg", "16m", 0, 0.1802, 0.1674], ["Ag", "8e", 0.25, 0.25, 0]], "relaxed_in": "r²SCAN", "starting_structure": "a calculated one from the Alexandria database"}, "ground_state": {"method": "r²SCAN", "program": "dft", "energy_above_hull_meV_per_atom": 28, "magnetic_order": "none"}, "notes_on_the_results": {"notes": ["The free electrons' plasma energy is 5.40 eV (5.6 along a, 5.3 along b and 5.3 along c). With the transitions between bands, the lowest plasmon lies at 10.15 eV, where the mean ε₁ rises through zero and ε₂, with the free electrons' part, is 0.36.", "The mean ε₂ of the transitions between bands is already over 1 at 0.3 eV, the lowest energy that is looked at, so no onset is given. A clear window, in which it stays under 1 just above the plasmon, is looked for only where the plasmon lies under 5 eV.", "At 633 nm, depending on the polarisation, it reflects 80% along a, 81% along b and 77% along c, a contrast of 3 points by the unrounded values.", "The absorption of a small sphere of it in water has no strong, clear peak between 0.5 and 5 eV, but rises to 342 μm² per μm³ by 5 eV. The sphere's plasmon needs ε₁ near −3.5 and a small ε₂."]}, "run_times": {"this_property": ["r²SCAN single point with independent-particle optics (13 atoms, 256 k-points, 128-point k-mesh for the optics, 166 bands, k·p interpolation between the k-points): 2.4 min on 4 vCPUs (AMD EPYC)."]}}